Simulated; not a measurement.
{"material": "amorphous SiO₂/largely crystalline HfO₂ with an oxide layer of 75% C and 25% Dy", "family": "dipole layers between amorphous silica and largely crystalline hafnia", "design": {"dopant": "Dy", "codopant": "C", "share": 75}, "added_cations_1e14_per_cm2": {"C": 5.44, "Dy": 1.81}, "method": "Learned potentials made this structure. NEP89 quenched the two films, and PET-MAD relaxed them, and then, with every mass set to 25 u, melted the middle of the stack at 5000 K, held it at 3200 K for 4.5 ps, cooled it to 1400 K in 9 ps and then to 100 K, and relaxed it. r²SCAN in our DFT code at 500 eV (PAW, Γ point, dipole correction) then relaxed it for up to 12 steps, towards 0.12 eV/Å. Atoms tagged 0 stayed where the potentials put them, and those tagged 2 moved as one body. The undoped stacks' and crystalline oxides' values were calculated beforehand in our DFT code, with the same PAW files. A threshold shift is the vacuum step of a blank, which is the same stack with a layer of HfO₂, less this stack's. The learned potential is poor for open 4f shells, so it melted Y in place of Dy, and only the DFT relaxation tells the two apart. There Dy is trivalent, with its 4f electrons held in the core, so their levels are left out of the gap. In trials with C alone, no chain of bonds joined the silica to the hafnia in 12 of 16 cells. The shift of such a cell is that of two separate faces with the oxide between them, and not of a bonded gate stack. About half of the carbon was free CO₂.", "check_against_measurements": "This method missed its check: for six elements, differences between mean shifts were 0.32 V off, where 0.25 was allowed and predicting no change gives 0.44. That supports a large change's direction, and not its size. The other quantities are unchecked. No measured shift was compared for C. Measured with Dy alone, in other stacks: about −0.25 V from a 1 nm cap, of which an unknown share reached the interface (Van Elshocht et al., Journal of Vacuum Science and Technology B 27, 209, 2009).", "limits": "There is no silicon channel, gate metal or fixed charge, and the layer was put at the interface by hand. The potentials have no explicit long-range electrostatics. PET-MAD's energies favour large dipoles more than r²SCAN's do, so it probably exaggerates differences between layers. The slab's free faces can set its gap. The melt's height is fixed by an assumed volume for each oxide, which the added thickness mostly repeats.", "note": "This is one small glass. Its step scatters from glass to glass by 0.6 to 1.2 V, depending on the layer, so only the mean of many is a prediction. A state's shares are as our DFT code divides it among the atoms, and another division would give other shares.", "caution": "Some of these results are doubtful; see the notes after them.", "zero_of_the_shifts": "The blank only adds HfO₂ to HfO₂, which should shift nothing, yet its vacuum step lies 0.26 ± 0.05 V from that of the stack with no layer, for an unknown cause. So the zero of these shifts is unsure by about that much, and those from the blank were mostly more negative than the measured ones.", "r2SCAN": {"vacuum_step_hafnia_less_silica_eV": 1.423, "slab_gap_eV": 3.504, "highest_filled_state_shares": {"Si": 0.0, "O": 0.94, "Hf": 0.05, "C": 0.0, "Dy": 0.0}, "lowest_empty_state_shares": {"Si": 0.05, "O": 0.42, "Hf": 0.44, "C": 0.05, "Dy": 0.05}, "threshold_shift_V": -1.819, "largest_force_left_eV_per_angstrom": 0.116, "dopants": {"C": {"effective_coordination_number": 2.32, "oxygen_bond_angstrom": 1.199, "share_of_its_oxygens_on_Si": 0.07, "share_of_its_oxygens_on_Hf": 0.21}, "Dy": {"effective_coordination_number": 5.56, "oxygen_bond_angstrom": 2.268, "share_of_its_oxygens_on_Si": 0.27, "share_of_its_oxygens_on_Hf": 0.55}}, "Si_O_Si_bridges": 45, "oxygens_on_one_Si": 6, "O_O_bonds": 0}, "structure_from_the_learned_potentials": {"cell_angstrom": [10.5, 10.5, 31.0], "elements": "Si O O Si Si Si Si O O Si Si O Si O O O O O O Si O O Si O O O O Si O Si O Si O O O O O O Si O O O Si O Si O Si Si O Si O Si Si O O Si O O O O O O O Si O Si O O O O O O O O O O Hf O O O O O O Hf Hf O Hf Hf Hf Hf O Hf O O Hf Hf Hf O O O O O O Hf Hf O O O O O O O Hf O O Hf O O O O O Hf O Hf O O O O O O O Hf O Hf O Hf Hf O O O Hf O Hf Hf O O O C O O O O C C O O O O O O C O C Dy O C Dy", "tags": "11100111110010101000110110011010100010101011100001110010100110110111010111121121121111111211121121112122112111212211122121112212122112112111221111111111111111111111111", "positions_angstrom": [[0.555, 0.961, 12.822], [4.728, 5.184, 10.389], [2.582, 8.708, 11.308], [3.596, 3.694, 6.634], [5.059, 10.08, 8.454], [7.95, 4.698, 11.933], [1.198, 6.23, 14.504], [9.924, 10.454, 12.296], [10.45, 2.28, 13.524], [1.504, 7.54, 11.574], [6.963, 6.134, 8.221], [6.933, 4.547, 8.512], [9.645, 9.468, 11.019], [4.485, 0.013, 5.243], [6.005, 7.17, 11.677], [4.47, 0.942, 7.758], [3.435, 2.879, 13.245], [0.477, 1.61, 7.901], [4.698, 9.013, 7.306], [1.615, 8.083, 7.093], [4.215, 5.872, 13.027], [10.223, 5.76, 9.366], [4.222, 6.594, 6.587], [0.332, 4.108, 11.503], [8.168, 3.676, 10.698], [10.227, 4.294, 7.243], [6.672, 10.283, 8.62], [3.969, 9.598, 11.44], [6.389, 4.665, 12.37], [5.058, 1.201, 6.24], [8.862, 4.284, 13.192], [3.952, 9.093, 5.842], [9.912, 10.364, 9.71], [4.401, 7.62, 5.306], [2.312, 8.982, 5.883], [0.42, 6.954, 7.02], [1.438, 7.234, 13.21], [8.428, 6.353, 7.519], [4.472, 3.692, 9.725], [5.656, 6.439, 7.329], [0.095, 8.163, 11.104], [4.059, 3.789, 8.181], [3.106, 2.045, 11.883], [3.347, 3.018, 10.639], [7.26, 3.259, 9.424], [4.502, 2.638, 5.79], [7.608, 0.792, 7.721], [0.862, 3.185, 7.718], [8.03, 2.126, 8.593], [7.429, 7.42, 10.935], [1.563, 1.524, 11.72], [0.845, 4.922, 10.191], [9.959, 5.845, 7.759], [2.048, 3.235, 6.618], [8.131, 8.858, 11.171], [10.395, 0.1, 8.155], [7.028, 7.209, 9.405], [1.39, 3.783, 9.144], [3.802, 5.15, 5.985], [4.548, 9.577, 9.906], [3.938, 0.691, 11.763], [8.996, 0.065, 7.292], [0.203, 6.733, 15.646], [5.284, 5.731, 11.809], [0.916, 9.347, 7.894], [10.402, 3.829, 13.032], [5.797, 2.765, 9.908], [4.639, 9.028, 12.771], [6.688, 1.162, 6.405], [1.798, 6.127, 10.801], [2.917, 7.122, 7.501], [8.367, 6.212, 11.506], [3.636, 7.412, 22.226], [1.304, 3.842, 21.167], [3.405, 10.073, 21.58], [6.756, 0.301, 25.757], [8.11, 4.178, 20.252], [1.033, 4.498, 17.564], [8.686, 6.077, 24.116], [0.932, 7.961, 21.067], [10.255, 7.015, 18.429], [9.95, 4.037, 23.375], [2.71, 6.022, 15.098], [2.632, 0.935, 19.993], [9.866, 5.546, 17.226], [9.105, 7.668, 22.034], [4.892, 2.91, 19.801], [5.455, 6.553, 21.022], [0.223, 2.426, 22.442], [5.284, 5.877, 24.626], [9.887, 9.55, 18.588], [5.61, 2.358, 22.881], [4.734, 0.879, 19.665], [3.597, 9.468, 24.584], [9.334, 0.721, 19.599], [10.331, 5.973, 22.739], [7.623, 7.655, 23.41], [4.774, 8.166, 19.889], [5.807, 0.661, 14.676], [9.466, 2.53, 20.751], [6.668, 4.878, 25.6], [2.242, 9.714, 19.092], [0.388, 7.578, 23.88], [5.516, 9.92, 24.566], [6.202, 9.697, 20.379], [6.278, 6.038, 22.824], [7.43, 2.744, 23.667], [9.496, 9.946, 21.06], [0.864, 4.71, 13.995], [8.392, 8.927, 15.105], [2.008, 2.54, 23.501], [9.257, 4.039, 18.612], [2.76, 0.612, 23.329], [6.082, 7.948, 24.736], [4.195, 4.904, 20.878], [2.844, 8.425, 20.608], [3.91, 2.313, 21.668], [6.402, 0.333, 22.949], [4.642, 4.164, 23.603], [6.486, 3.117, 21.102], [3.53, 6.608, 25.128], [2.961, 4.183, 22.399], [6.51, 7.681, 14.593], [9.403, 8.056, 19.991], [8.565, 9.334, 24.028], [9.909, 0.869, 23.472], [2.914, 2.834, 19.15], [8.921, 2.464, 25.706], [6.709, 5.601, 19.684], [1.857, 5.703, 23.094], [4.477, 1.354, 24.153], [0.824, 3.469, 19.221], [6.395, 8.377, 21.912], [8.198, 0.993, 24.587], [0.456, 10.226, 15.735], [10.207, 9.326, 22.852], [8.322, 4.12, 24.801], [1.365, 0.964, 21.551], [7.401, 0.659, 19.676], [9.346, 5.481, 20.976], [2.48, 7.736, 23.884], [1.475, 9.667, 23.632], [6.172, 5.124, 17.416], [3.812, 4.447, 14.446], [4.476, 7.661, 16.558], [2.286, 9.082, 15.288], [8.668, 1.349, 17.042], [3.878, 7.055, 17.518], [4.459, 6.036, 18.053], [2.922, 3.051, 16.053], [9.212, 3.267, 15.868], [6.081, 3.38, 18.249], [8.948, 2.306, 16.459], [3.092, 1.974, 16.461], [2.745, 7.396, 17.971], [6.904, 1.423, 12.778], [0.689, 1.542, 18.889], [7.526, 8.435, 19.588], [3.242, 0.899, 16.826], [7.904, 5.746, 16.808], [7.455, 8.309, 14.86], [5.301, 4.602, 15.612], [6.346, 1.036, 13.715], [0.996, 8.724, 17.465], [1.573, 0.09, 13.824], [1.4, 9.958, 14.971], [4.015, 7.866, 14.389]]}, "structure_after_r2SCAN": {"cell_angstrom": [10.5, 10.5, 31.0], "elements": "Si O O Si Si Si Si O O Si Si O Si O O O O O O Si O O Si O O O O Si O Si O Si O O O O O O Si O O O Si O Si O Si Si O Si O Si Si O O Si O O O O O O O Si O Si O O O O O O O O O O Hf O O O O O O Hf Hf O Hf Hf Hf Hf O Hf O O Hf Hf Hf O O O O O O Hf Hf O O O O O O O Hf O O Hf O O O O O Hf O Hf O O O O O O O Hf O Hf O Hf Hf O O O Hf O Hf Hf O O O C O O O O C C O O O O O O C O C Dy O C Dy", "tags": "11100111110010101000110110011010100010101011100001110010100110110111010111121121121111111211121121112122112111212211122121112212122112112111221111111111111111111111111", "positions_angstrom": [[0.499, 0.908, 12.745], [4.674, 5.08, 10.463], [2.498, 8.7, 11.206], [3.596, 3.694, 6.634], [5.059, 10.08, 8.454], [7.921, 4.697, 11.956], [1.043, 6.234, 14.395], [9.855, 10.392, 12.266], [10.418, 2.242, 13.433], [1.428, 7.531, 11.477], [6.963, 6.134, 8.221], [6.933, 4.547, 8.512], [9.57, 9.437, 10.975], [4.485, 0.013, 5.243], [5.942, 7.103, 11.691], [4.47, 0.942, 7.758], [3.276, 2.855, 13.115], [0.477, 1.61, 7.901], [4.698, 9.013, 7.306], [1.615, 8.083, 7.093], [4.115, 5.804, 13.052], [10.183, 5.739, 9.361], [4.222, 6.594, 6.587], [0.323, 4.092, 11.46], [8.14, 3.67, 10.716], [10.227, 4.294, 7.243], [6.672, 10.283, 8.62], [3.905, 9.535, 11.423], [6.375, 4.637, 12.416], [5.058, 1.201, 6.24], [8.889, 4.312, 13.181], [3.952, 9.093, 5.842], [9.867, 10.368, 9.689], [4.401, 7.62, 5.306], [2.312, 8.982, 5.883], [0.42, 6.954, 7.02], [1.268, 7.186, 13.073], [8.428, 6.353, 7.519], [4.455, 3.627, 9.727], [5.656, 6.439, 7.329], [0.024, 8.136, 10.966], [4.059, 3.789, 8.181], [3.014, 1.958, 11.802], [3.316, 2.839, 10.505], [7.256, 3.258, 9.429], [4.502, 2.638, 5.79], [7.608, 0.792, 7.721], [0.862, 3.185, 7.718], [8.03, 2.126, 8.593], [7.357, 7.392, 10.955], [1.476, 1.429, 11.592], [0.828, 4.918, 10.168], [9.959, 5.845, 7.759], [2.048, 3.235, 6.618], [8.059, 8.838, 11.142], [10.395, 0.1, 8.155], [6.982, 7.189, 9.414], [1.39, 3.783, 9.144], [3.802, 5.15, 5.985], [4.535, 9.567, 9.895], [3.867, 0.614, 11.789], [8.996, 0.065, 7.292], [-0.083, 6.669, 15.418], [5.221, 5.662, 11.883], [0.916, 9.347, 7.894], [10.399, 3.792, 12.983], [5.801, 2.728, 9.885], [4.52, 8.908, 12.749], [6.688, 1.162, 6.405], [1.789, 6.128, 10.714], [2.917, 7.122, 7.501], [8.323, 6.206, 11.507], [3.287, 7.215, 21.885], [0.979, 3.617, 20.802], [3.054, 9.902, 21.26], [6.404, 0.099, 25.449], [7.825, 3.924, 19.971], [0.778, 4.387, 17.114], [8.334, 5.875, 23.809], [0.58, 7.858, 20.742], [9.929, 6.826, 18.169], [9.598, 3.835, 23.067], [2.524, 6.114, 15.056], [2.316, 0.783, 19.732], [9.558, 5.38, 16.958], [8.767, 7.452, 21.735], [4.634, 2.7, 19.514], [5.09, 6.379, 20.754], [-0.138, 2.222, 22.149], [4.932, 5.676, 24.318], [9.626, 9.381, 18.364], [5.254, 2.178, 22.604], [4.447, 0.696, 19.382], [3.244, 9.267, 24.277], [9.015, 0.552, 19.357], [9.966, 5.768, 22.47], [7.271, 7.454, 23.102], [4.467, 8.016, 19.604], [5.541, 0.365, 14.739], [9.005, 2.296, 20.55], [6.316, 4.677, 25.292], [1.955, 9.601, 18.77], [0.036, 7.376, 23.572], [5.164, 9.718, 24.258], [5.895, 9.532, 20.073], [5.923, 5.839, 22.514], [7.078, 2.542, 23.359], [9.035, 9.75, 20.8], [0.925, 4.641, 13.92], [8.181, 8.578, 15.83], [1.656, 2.338, 23.193], [9.05, 3.894, 18.342], [2.408, 0.41, 23.021], [5.73, 7.746, 24.429], [3.862, 4.7, 20.582], [2.498, 8.24, 20.264], [3.56, 2.121, 21.338], [6.05, 0.131, 22.641], [4.29, 3.962, 23.295], [6.152, 2.949, 20.833], [3.178, 6.407, 24.82], [2.607, 3.985, 22.093], [6.287, 7.643, 14.876], [9.033, 7.883, 19.713], [8.213, 9.133, 23.72], [9.557, 0.667, 23.164], [2.674, 2.652, 18.766], [8.569, 2.262, 25.398], [6.397, 5.433, 19.392], [1.505, 5.501, 22.786], [4.124, 1.153, 23.845], [0.694, 3.354, 18.806], [6.087, 8.171, 21.582], [7.846, 0.791, 24.279], [0.225, 10.091, 15.526], [9.858, 9.135, 22.553], [7.97, 3.918, 24.494], [0.979, 0.757, 21.233], [7.089, 0.478, 19.305], [8.98, 5.258, 20.708], [2.128, 7.534, 23.576], [1.123, 9.465, 23.325], [5.935, 5.014, 17.342], [3.448, 4.38, 14.428], [3.986, 7.741, 16.68], [2.066, 8.941, 15.145], [8.421, 1.191, 16.9], [3.506, 6.937, 17.548], [4.146, 5.875, 17.853], [2.649, 2.756, 15.825], [8.854, 3.095, 15.648], [5.912, 3.201, 18.012], [8.649, 2.155, 16.299], [2.959, 1.708, 16.242], [2.366, 7.128, 18.121], [6.744, 1.117, 12.901], [0.365, 1.451, 18.621], [7.187, 8.27, 19.206], [3.234, 0.646, 16.584], [7.594, 5.614, 16.525], [7.246, 8.08, 15.391], [4.937, 4.506, 15.541], [6.128, 0.735, 13.804], [0.702, 8.519, 17.28], [1.518, 0.073, 13.756], [1.228, 9.854, 14.837], [3.926, 7.802, 14.461]]}, "notes_on_the_results": {"known_limit": "Where our DFT code holds a lanthanide's 4f shell in the core, it uses pslibrary's PAW files with an added f projector. That projector was set by agreement with VASP, so a repeat in VASP isn't wholly independent. "}, "run_times": ["melt and quench of 2 cells with the learned potential PET-MAD, 64 runs (167 atoms): 2,157 to 5,094 s each on 4 vCPUs (AMD EPYC, Intel Xeon).", "r²SCAN relaxation in our DFT code, 122 runs (167 atoms): 182 to 1,385 s each on 16 vCPUs (AMD EPYC, Intel Xeon).", "HSE06 single point in our DFT code, 4 runs (167 atoms): 470 to 719 s each on 16 vCPUs (AMD EPYC).", "r²SCAN relaxation in our DFT code (167 atoms): 643 s on 16 vCPUs (AMD EPYC)."]}